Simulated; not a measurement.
{"step": "RuCl4* + Si* → RuCl3* + SiCl*", "face": "Ru(0001)", "about": "Part of a network of reactions for the thermal atomic layer deposition of Ru on itself. The slab was cut from the crystal at rev-vdW-DF2's lattice (a = 2.711, c = 4.276 Å), and is 6.4 Å thick, with its lowest 50% of atoms held. In rev-vdW-DF2's tests of this slab with Cl, CO and an adatom, a finer k-mesh than the energies' moved an energy of adsorption by up to 0.01 eV (0.5%), a wider cell (where the site was the same) by 0.01 eV (0.6%), and more held layers by 0.07 eV (3.3%), where the percentages are of those energies' mean size.", "method": "Plane-wave PAW DFT in our DFT code. rev-vdW-DF2 made the structures and vibrations, from starts that learned potentials proposed, and r²SCAN+rVV10, optB88-vdW and RPBE are single points on those structures. optB88-vdW is close kin to rev-vdW-DF2, so their agreement shows little, and RPBE has no dispersion, so it binds large fragments too weakly. A star marks what is adsorbed. Each fragment is alone in its cell on a clean face, where a film that grows is crowded and rough. Energies are electronic, with no zero-point energy unless they say so. The slab is Ru64, with its lowest 32 atoms held, in a cell of 1.02 nm² by 22.5 Å, with a dipole correction. Its k-mesh is 2×2 shifted for structures and 3×3 shifted for energies, which are extrapolated from a Gaussian smearing of 0.2 eV. Each energy had a search for lower electronic states. rev-vdW-DF2's also tested for a magnet, and the other methods have spin only where it found one. Wavenumbers are with the slab held still, so by the reduced mass the stretch of a bond to one of its atoms is too low, by up to about half where that atom is much the lighter. Reactants and products are each at their lowest found, and apart, from runs that aren't among those timed here. For a metal complex that any cycle doses, a whole silane, H2, O2, O3 and N2O, that is only among the forms in which it lands from the gas. Atoms count as bonded within 1.22 times the sum of their covalent radii plus 0.1 Å, and hollows of different stacking aren't told apart.", "search": "The learned potential PET-MAD began 36 scans and 80 guesses with the bonds half made, and refined the lowest, which it also tried at 24 other places. Another learned potential climbed from 32 copies of the lowest tops. DFT tried 2 of the lowest paths, and a lower one may exist. Moves between sites and conformers are taken to be faster than the step. One calculator jumped between all these structures, which is the likely cause of any warning on its trajectory's energy.", "known_errors": ["Against 15 barriers of small molecules on Ru, Rh, Ir and NiAl, derived from measurements (three are those of functionals that match molecular beams, one of them RPBE), the mean absolute error was 0.41 eV (46% of the mean size) in rev-vdW-DF2, 0.50 (55%) in r²SCAN+rVV10, 0.35 (39%) in optB88-vdW and 0.16 (18%) in RPBE. On average rev-vdW-DF2 put the 7 from the gas 0.56 eV (77%) too low, the 5 splittings on the surface 0.29 eV (31%) too low and the 3 recombinations 0.28 eV (22%) too high. In rev-vdW-DF2, 29 differences between them of over 0.2 eV (0.87 on average) were 58% off, and 86% had the right sign. So rev-vdW-DF2 missed our pass mark (0.2 eV and 25%, with differences under 50% off and 85% right in sign). RPBE met it. Trends between faces are barely tested. No measured case had a halogen, a precursor or a large ligand, or was on Mo or a silicide.", "In all 26 whole reactions that were checked against tabulated enthalpies (of metal halides, carbonyls and RuO₄), all four methods put the way from the gaseous precursor to the film too far uphill, by a mean 1.6 to 1.9 eV a molecule (47% to 57% of the mean size). Their spread doesn't show this error, and how it's shared among the steps is unknown.", "A random 162 steps were searched again on PET-MAD alone, about three times as hard and from another seed. In rev-vdW-DF2 its top was over 0.1 eV lower (about 14% of a typical barrier) in 24, and that much higher in 11. Only 10 of the lower ones were converged saddles that lead to the products, and those were at most 0.5 eV lower.", "As a test of the program alone, VASP made r²SCAN+rVV10 single points on the same structures for 1099 steps of smaller fragments without spin. Its barriers differed from our DFT code's by a mean 0.004 eV (0.6% of their mean size), and by at most 0.03."], "outcome": "The top is a saddle that was converged on DFT's forces, with a negative curvature along its mode. DFT relaxations from its two sides gave the structures before and after it. Those could stop at 0.05 eV/Å, so either may be a shelf and no true minimum.", "top_above_the_reactants_eV": {"r²SCAN+rVV10": 1.11, "RPBE": 0.94}, "reaction_energy_eV": {"rev-vdW-DF2": 0.29, "r²SCAN+rVV10": 0.46, "optB88-vdW": 0.27, "RPBE": -0.18, "range": "0.64 eV, 213% of their mean size (0.19 eV without RPBE)", "signs": "differ, but only by RPBE's"}, "rates": {"about": "By transition-state theory, at kT/h over the highest in free energy of the top and the two sides, with no tunnelling, diffusion or count of equivalent paths. Where two fragments meet, a constant is per site, and is to be multiplied by both coverages. The adsorbate's atoms vibrate harmonically on a rigid slab, with imaginary modes and those under 50 cm⁻¹ raised to that, which understates the entropy of what is loosely bound.", "°C": [200, 300, 400], "forward": {"rev-vdW-DF2_zero_point_change_to_the_top_eV": -0.03, "rev-vdW-DF2_prefactor_over_the_top_at_300_°C_per_s": "2.7e+13", "log10_rate_constant_per_s": {"rev-vdW-DF2": [4.0, 5.7, 6.9], "r²SCAN+rVV10": [1.9, 4.0, 5.4], "optB88-vdW": [3.9, 5.6, 6.8], "RPBE": [3.7, 5.5, 6.7], "range": [2.1, 1.7, 1.5], "range_without_RPBE": [2.1, 1.7, 1.5]}}, "backward": {"rev-vdW-DF2_zero_point_change_to_the_top_eV": -0.01, "rev-vdW-DF2_prefactor_over_the_top_at_300_°C_per_s": "7.1e+11", "log10_rate_constant_per_s": {"rev-vdW-DF2": [5.3, 6.5, 7.3], "r²SCAN+rVV10": [5.0, 6.2, 7.1], "optB88-vdW": [5.0, 6.2, 7.1], "RPBE": [0.1, 2.1, 3.6], "range": [5.2, 4.4, 3.7], "range_without_RPBE": [0.3, 0.3, 0.2]}}}, "in_rev-vdW-DF2": {"apart": {"RuCl4*": "Ru to 3 Ru; Cl to 1 Ru (×2); Cl to 2 Ru (×2)", "Si*": "Si to 3 Ru", "RuCl3*": "Ru to 3 Ru; Cl to 1 Ru (×2); Cl to 2 Ru", "SiCl*": "Si to 3 Ru"}, "along_the_path": {"before": {"eV_against_the_top_on_the_structures_mesh": -0.67, "parting_Ru1–Cl4_Å": 2.39, "forming_Cl4–Si6_Å": 3.41, "bonded": "Ru to 3 Ru; Cl to 2 Ru (×2); Cl to 1 Ru (×2); Si to 3 Ru"}, "top": {"eV_against_the_top_on_the_structures_mesh": 0.0, "parting_Ru1–Cl4_Å": 3.01, "forming_Cl4–Si6_Å": 2.56, "bonded": "Ru to 3 Ru; Cl to 2 Ru (×2); Cl to 1 Ru (×2); Si to 3 Ru"}, "after": {"eV_against_the_top_on_the_structures_mesh": -0.24, "parting_Ru1–Cl4_Å": 3.99, "forming_Cl4–Si6_Å": 2.24, "bonded": "Ru to 3 Ru; Cl to 2 Ru; Cl to 1 Ru (×3); Si to 3 Ru"}}, "at_the_top": {"bonds_to_the_slab_Å": {"Ru1–Ru(s)": [2.31, 2.71, 2.98], "Cl2–Ru(s)": [2.48, 2.54], "Cl3–Ru(s)": [2.44, 2.69], "Cl4–Ru(s)": [2.45], "Cl5–Ru(s)": [2.44], "Si6–Ru(s)": [2.35, 2.35, 2.5]}, "own_bonds_Å": {"Ru1–Cl2": 2.4, "Ru1–Cl3": 2.54, "Ru1–Cl5": 2.36, "Cl4–Si6": 2.56}, "bader_charge_e": -0.73, "bader_charges_e": {"Ru1": 0.51, "Cl2": -0.44, "Cl3": -0.45, "Cl4": -0.5, "Cl5": -0.45, "Si6": 0.59}, "work_function_eV": {"clean": 5.3, "with_it": 5.06}, "d_band_centre_of_the_bonded_atoms_when_clean_eV": -1.46, "largest_move_of_a_slab_atom_Å": 0.12, "wavenumbers_cm-1": "115i 39 48 80 86 89 132 137 165 173 189 193 215 223 228 234 273 301", "structure_Å": "Ru1 0.00 0.00 2.04; Cl2 -2.37 -0.37 2.13; Cl3 0.52 -2.47 2.24; Cl4 -0.98 2.82 2.43; Cl5 2.18 0.80 2.46; Si6 -3.09 4.11 1.78; Ru(s) 1.14 -1.49 0.09; Ru(s) -0.23 0.94 -0.06; Ru(s) -1.64 -1.44 0.02; Ru(s) -2.99 0.87 0.01; Ru(s) -0.25 -3.81 0.03; Ru(s) -1.51 3.20 0.07; Ru(s) 2.49 0.91 0.04; Ru(s) -2.91 5.67 0.03; Ru(s) -4.39 3.18 0.05"}}, "run_times": ["a search for a fragment's poses with the learned potential PET-MAD (69 atoms): 851 s on 16 vCPUs (AMD EPYC).", "a search for a step's saddles with the learned potential PET-MAD (70 atoms): 3,079 s on 16 vCPUs (AMD EPYC).", "rev-vdW-DF2 search for a saddle and its ends in our DFT code, with the learned potential PET-MAD choosing the steps, 2 runs (70 atoms): 458 to 2,670 s each on 16 vCPUs (AMD EPYC, Intel Xeon).", "rev-vdW-DF2 relaxation of a slab in our DFT code (64 atoms): 29 s on 16 vCPUs (AMD EPYC).", "rev-vdW-DF2 single point on a slab in our DFT code, with a search for lower electronic states, 3 runs (64 to 70 atoms): 16 to 310 s each on 16 vCPUs (AMD EPYC).", "r²SCAN+rVV10 single point on a slab in our DFT code, with a search for lower electronic states, 2 runs (64 to 70 atoms): 130 to 374 s each on 16 vCPUs (AMD EPYC, Intel Xeon).", "optB88-vdW single point on a slab in our DFT code, with a search for lower electronic states, 2 runs (64 to 70 atoms): 32 to 42 s each on 16 vCPUs (AMD EPYC).", "RPBE single point on a slab in our DFT code, with a search for lower electronic states, 2 runs (64 to 70 atoms): 24 to 40 s each on 16 vCPUs (AMD EPYC).", "searches for saddles and their ends with a learned potential, and not DFT (70 atoms): 20 s on one shared H100.", "rev-vdW-DF2 force constants of an adsorbate by finite differences in our DFT code (70 atoms): 481 s on 16 vCPUs (AMD EPYC)."]}